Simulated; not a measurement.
{"formula": "Fe3Co4Ge", "space_group": "P4/mmm", "property": "magnetocrystalline anisotropy and orbital moments", "method": {"name": "r²SCAN with spin–orbit coupling, in the projected form, by second variation, summed by tetrahedra, without the spins' canting", "program": "dft", "known_error": "On 20 ferromagnetic metals in our tests, given their measured structures and orders, it had the measured easy direction for 16 and the anisotropy constant within a factor of two for 10, but another order can reverse its sign. r²SCAN has no unique form for spins that can tilt. On 60 random magnets with small cells, in the DFT code but with smearing, older PAW data and coarser k-meshes, the spin–orbit part in its multicollinear form, which we trust less, differed from the projected form's by a median of 21%, and had the other sign for 6."}, "notes": ["The anisotropy is for 0 K, and includes the dipolar energy. We haven't tested the orbital moments against measurements.", "An element's sites are numbered as they come in the structure.", "The remaining notes are on the crystal's structure and ground state.", "r²SCAN puts the magnetic metals Cr, Fe and Co too low in energy beside many of their compounds, so one that has been made can seem unstable, most of all where that element is among its competing phases.", "r²SCAN can give a metal moments that are too large, or that the real one lacks, and can choose the wrong order."], "structure": {"cell": {"a": 4.029, "c": 5.691}, "sites": [["Fe", "1a", 0, 0, 0], ["Fe", "1b", 0, 0, 0.5], ["Fe", "1c", 0.5, 0.5, 0], ["Co", "4i", 0, 0.5, 0.2458], ["Ge", "1d", 0.5, 0.5, 0.5]], "relaxed_in": "r²SCAN", "starting_structure": "a calculated one from the Alexandria database"}, "values": {"anisotropy_constant_MJ_per_m3": -0.09, "anisotropy_energy_meV_per_magnetic_atom": -0.0074, "easy_plane_at_right_angles_to": "c", "direction_is_clear_of_the_k_point_error": true, "field_that_turns_it_out_of_the_plane_T": 0.11, "spin_magnetisation_T": 1.99, "orbital_moments_μB": {"spins along c": {"Fe1": 0.052, "Fe2": 0.05, "Fe3": 0.049, "Co": 0.056}, "spins along a": {"Fe1": 0.053, "Fe2": 0.054, "Fe3": 0.046, "Co": 0.056}}}, "ground_state": {"method": "r²SCAN", "program": "dft", "energy_above_hull_meV_per_atom": 6, "magnetic_order": "ferromagnetic"}, "notes_on_the_results": {"notes": ["Spin–orbit coupling is added to the collinear state by second variation. In r²SCAN the spin moments within atomic spheres are Fe1 3.16, Fe2 3.10, Fe3 3.11, Co 1.78 μB. The magnetic atoms are taken to be those of Fe1, Fe2, Fe3 and Co.", "The spins lie in the plane at right angles to c. Along c they cost 0.0074 meV per magnetic atom more, so K = −0.090 MJ/m³, to within about 0.014 from the k-points and how they are summed.", "In meV per magnetic atom, the energy along a less that along c is made of −0.0031 from spin–orbit coupling in second variation with smearing, −0.0011 from removing the smearing and −0.0033 from the dipolar fields between the atoms (without a sample's shape). Half the change in each element's spin–orbit energy is Fe −0.0033, Co +0.0008, Ge −0.0003. That splits what two elements cause together equally between them, and would add up to the first part if second order were exact.", "Orbital moments are means over a site's atoms, projected on orthogonalised (Löwdin) atomic orbitals, in second variation, and positive where parallel to the atom's spin.", "As a magnet it has no easy axis, and so no magnetic hardness.", "The dipolar part is summed over the spin density of the run without spin–orbit coupling. It leaves out each atom's field on itself, taking an atom to be all the points that lie nearest to it.", "In its projected form, r²SCAN sees the spin density only along the direction that is being tested, so a tilt of the spins away from that direction has no exchange field. Symmetry lets the spins cant when they lie along some of these directions. The projected form leaves out the energy of that canting, which can exceed the whole anisotropy, and reverse its sign.", "The finest k-mesh has 4,536 points. The directions' energies are summed on it by tetrahedra, which have no smearing but converge more slowly with the k-mesh. The density, the spin and orbital moments and the elements' shares have a Gaussian smearing of 0.1 eV. The PAW data and the cutoff, of 561 eV, are the defaults of the DFT code."]}, "run_times": {"this_property": ["r²SCAN single point (8 atoms, 567 k-points, spin-polarised): 23 s on 4 vCPUs (Intel Xeon).", "NumPy and SciPy, dipolar sum over the spin density: 4 s on 4 vCPUs (Intel Xeon).", "r²SCAN single point with force-theorem magnetic anisotropy, continued from the converged state (8 atoms, 567 k-points, 4,536-point k-mesh for the non-self-consistent bands, spin-polarised): 4.2 min on 4 vCPUs (Intel Xeon).", "Together these used 19 vCPU-minutes."]}}